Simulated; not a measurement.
{"formula": "AgSnVO5", "space_group": "C2/c", "property": "electric field gradients and quadrupole couplings", "method": {"name": "r²SCAN", "program": "dft", "known_error": "In our tests on 74 crystals, 83 quadrupole couplings of various elements lay typically 10% from the measured ones, and within 25% four times in five, though small ones can be far off."}, "notes": ["The gradients are for atoms at rest. Vzz is the tensor's principal value of largest size. A coupling is the size of eQVzz/h, for the isotope's tabulated quadrupole moment Q (Stone, IAEA, INDC(NDS)-0833, 2021). A site's number counts its element's sites in the structure's order.", "Spin–orbit coupling is left out, which can move the gradients at and beside Sn. In our tests it moved some heavy elements' by next to nothing, and Bi's in Bi₂Se₃ by over half.", "The remaining notes are on the crystal's structure and ground state.", "r²SCAN puts Cu's and Ag's filled d levels too high, so such a compound's gap is typically 0.8 to 1.5 eV too narrow, and can close."], "caution": "Some of these results are doubtful; see the notes after them.", "values": {"sites": {"Ag": {"Vzz_1e21_V_per_m2": -9.79, "asymmetry": 0.92}, "Sn": {"Vzz_1e21_V_per_m2": -17.5, "asymmetry": 0.13}, "V": {"Vzz_1e21_V_per_m2": 2.03, "asymmetry": 0.13, "Vzz_axis": "at 37° to its shortest bond (to O)", "isotope": "51V", "quadrupole_coupling_size_MHz": 2.55, "highest_NQR_line_MHz": 0.546}, "O1": {"Vzz_1e21_V_per_m2": -10.5, "asymmetry": 0.9, "isotope": "17O", "quadrupole_coupling_size_MHz": 6.48, "highest_NQR_line_MHz": 1.74}, "O2": {"Vzz_1e21_V_per_m2": 4.24, "asymmetry": 0.4, "isotope": "17O", "quadrupole_coupling_size_MHz": 2.63, "highest_NQR_line_MHz": 0.764}, "O3": {"Vzz_1e21_V_per_m2": 5.2, "asymmetry": 0.28, "isotope": "17O", "quadrupole_coupling_size_MHz": 3.22, "highest_NQR_line_MHz": 0.951}}}, "structure": {"cell": {"a": 7.106, "b": 9.016, "c": 7.356, "beta": 113.69}, "sites": [["Ag", "4e", 0, 0.3307, 0.25], ["Sn", "4a", 0, 0, 0], ["V", "4e", 0, 0.6734, 0.25], ["O", "4e", 0, 0.0801, 0.25], ["O", "8f", 0.0937, 0.2123, 0.6206], ["O", "8f", 0.1925, 0.4366, 0.9112]], "relaxed_in": "r²SCAN", "starting_structure": "a calculated one from the Alexandria database"}, "ground_state": {"method": "r²SCAN", "program": "dft", "energy_above_hull_meV_per_atom": 33, "magnetic_order": "none"}, "notes_on_the_results": {"notes": ["By Löwdin's projections, V's d orbitals hold 3.24 electrons, and dxy + dx²−y² − (dxz + dyz)/2 − dz² is +0.04, with z along the axis of Vzz. These counts move charge from anions to cations, so they compare only between sites with like neighbours, and to about 0.03 electron. A positive imbalance makes Vzz more positive, but uneven p orbitals, which aren't counted, often outweigh it.", "Where the asymmetry is near 1, Vzz's sign and axis say little."]}, "run_times": {"this_property": ["r²SCAN single point with electric field gradients (16 atoms, 175 k-points): 8 s on 16 vCPUs (AMD EPYC).", "r²SCAN single point (16 atoms, 175 k-points): 12 s on 16 vCPUs (AMD EPYC).", "Together these used 5.3 vCPU-minutes."]}}